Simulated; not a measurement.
{"formula": "Pd2Si", "space_group": "R-3m", "property": "band gap", "method": {"name": "HSE06, without phonons or spin–orbit coupling", "program": "dft", "known_error": "In our tests HSE06 closed several narrow gaps, of up to 0.3 eV, and an optical one of 0.75 eV. A zero can also be false where the real crystal has a lower symmetry."}, "structure": {"cell": {"a": 4.024, "c": 19.014}, "sites": [["Pd", "6c", 0, 0, 0.1256], ["Pd", "6c", 0, 0, 0.291], ["Si", "6c", 0, 0, 0.4209]], "relaxed_in": "r²SCAN", "starting_structure": "a calculated one from the Alexandria database"}, "values": {"band_gap_eV": 0.0}, "measured": ["Measured on Pd2Si (P-62m): band gap 0 eV (a metal, no gap)."], "ground_state": {"method": "r²SCAN", "program": "dft", "energy_above_hull_meV_per_atom": 85, "band_gap_eV": 0.0, "magnetic_order": "none"}, "notes_on_the_results": {"notes": ["The remaining notes are on the crystal's structure and ground state.", "The crystal lies 85 meV per atom above another structure of this formula, a measured one (COD 9017376) in space group P-62m."]}, "run_times": {"this_property": ["HSE06 single point with band energies (6 atoms, 196 k-points, bands at 7 k-points): 75 s on 16 vCPUs (AMD EPYC)."]}}